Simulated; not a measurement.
{"formula": "La5Al2", "space_group": "Ibam", "property": "optical response and colour of a metal", "method": {"name": "r²SCAN", "program": "dft", "known_error": "In our tests on 21 metals, its reflectance near 633 nm missed the measured one by 4 percentage points in the median, but by 19 to 28 in copper, TiN and AuAl₂, and in an earlier test by 38 in VN."}, "notes": ["The spectrum is that of independent particles, without local fields or spin–orbit coupling. The free electrons' damping isn't calculated, but taken as 0.1 eV. The transitions between bands are smeared by 0.1 eV, and their lifetimes, which would smooth peaks and dips, are left out.", "A reflectance is a flat surface's at normal incidence, and the colour is that of its mirror reflection in daylight. They and ε are means over polarisations. The film is free-standing and has that mean ε, and the sunlight is AM1.5G. The sphere is far smaller than the wavelength, and a value for a range is a mean over photon energy.", "r²SCAN misplaces the f levels of La, so the transitions from or to them are unreliable.", "The lowest plasmon is taken as the first energy at which ε₁ rises through zero with an ε₂ under 2, or under 5 if that zero is sharp. The strongest peak of energy loss can lie far higher. Over 8 eV ε₁ often grazes zero, so the plasmon can be many eV wide, and another zero could have counted. Its energy hasn't been tested against measurement."], "values": {"unscreened_plasma_energy_of_free_electrons_eV": 2.43, "least_unscreened_plasma_energy_over_polarisations_eV": 2.07, "polarisation_of_plasmon_and_onset": "along c", "lowest_plasmon_eV": 11.53, "interband_onset_eV": null, "reflectance_percent": {"450 nm": 64, "550 nm": 66, "633 nm": 64, "650 nm": 64}, "permittivity_at_633_nm": {"ε1": -8.7, "ε2": 26}, "interband_ε2": {"0.5 eV": 90, "0.75 eV": 58, "1 eV": 44, "1.25 eV": 37, "1.5 eV": 32, "2 eV": 25, "3 eV": 10, "5 eV": 5.4}, "plasmonic_quality_−ε1/ε2_at_633_nm": 0.34, "colour_CIELAB": {"L*": 85, "a*": -2, "b*": 2, "C*": 2}, "sunlight_absorbed_by_an_opaque_piece_percent": 34, "daylight_through_a_10_nm_film_percent": 19, "width_of_hyperbolic_range_eV": 0.0, "absorption_of_a_small_sphere_in_water_um2_per_um3": {"400 to 700 nm": 15, "700 to 1350 nm": 4.3}, "mean_interband_ε2_from_800_to_2500_nm": 49}, "structure": {"cell": {"a": 8.248, "b": 15.369, "c": 6.947}, "sites": [["La", "4a", 0, 0, 0.25], ["La", "8g", 0, 0.2438, 0.25], ["La", "8j", 0.1599, 0.4189, 0], ["Al", "8j", 0.2374, 0.624, 0]], "relaxed_in": "r²SCAN", "starting_structure": "a calculated one from the Alexandria database"}, "ground_state": {"method": "r²SCAN", "program": "dft", "energy_above_hull_meV_per_atom": 42, "magnetic_order": "none"}, "notes_on_the_results": {"notes": ["The free electrons' plasma energy is 2.43 eV (2.2 along a, 2.1 along b and 2.9 along c). The plasmon is given for light polarised along c, where the crystal conducts best. With the transitions between bands, the lowest plasmon lies at 11.53 eV, where that polarisation's ε₁ rises through zero and ε₂, with the free electrons' part, is 0.29.", "For light polarised along c, the ε₂ of the transitions between bands is already over 1 at 0.3 eV, the lowest energy that is looked at, so no onset is given. A clear window, in which it stays under 1 just above the plasmon, is looked for only where the plasmon lies under 5 eV.", "At 633 nm, depending on the polarisation, it reflects 64% along a, 67% along b and 62% along c, a contrast of 6 points by the unrounded values.", "The absorption of a small sphere of it in water has no strong, clear peak between 0.5 and 5 eV, but rises to 99 μm² per μm³ by 5 eV. The sphere's plasmon needs ε₁ near −3.5 and a small ε₂."]}, "run_times": {"this_property": ["r²SCAN single point with independent-particle optics (14 atoms, 147 k-points, 301 bands, k·p interpolation between the k-points): 3.6 min on 4 vCPUs (AMD EPYC)."]}}